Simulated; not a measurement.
{"formula": "FeTa2Se4", "space_group": "C2/m", "property": "orbital make-up of the electronic states", "method": {"name": "r²SCAN, with Löwdin's projections of the states", "program": "our DFT code", "known_error": "In our tests on 61 crystals, our DFT code and VASP agreed within 0.05 eV on a centre and 1 point on a share nine times in ten, but another choice of orbitals often changes a share by 10 to 60% of itself, and typically moves a centre by 0.1 eV, or by 0.3 for an early metal's d and 0.7 for a metal's p."}, "notes": ["Our DFT code projects the states on free atoms' orbitals, made orthogonal by Löwdin's method, and our own script averages over energy, so counts and shares are approximate.", "A shell's centre is the mean energy of the middle 80% of its filled states, over all its element's atoms, and its marks are the means around their 10% and 90% points. Its count includes its share of the bonds, so a formally empty shell has one too.", "Energies are from the Fermi level, and states are counted down to −12 eV, or −17 for Ta 5d and Se 4p. A shell may have gaps between its marks, so its centre is a mean and needn't be a level. Weight in a distant band can pull a mark far out, and the centre too.", "Densities of states are of both spins, and are converged to about 5%, except beside narrow peaks and in dips. Those at the Fermi level are averaged over about 0.1 eV, so beside a steep edge they take in its tail.", "The rest of the states lies in shells that aren't named, such as most elements' outer s, or in no orbital, as between the atoms. Most metals' empty p shells aren't projected on, so their neighbours' counts and shares take in part of that weight.", "These states are calculated without spin–orbit coupling, which would split Se 4p and Ta 5d.", "The remaining notes are on the crystal's structure and ground state.", "Without a U, r²SCAN can turn an insulating sulfide or selenide with moments into a metal, as r²SCAN did GaV₄S₈ in our tests, though most such metals had no gap in HSE06 either.", "r²SCAN can give a metal moments that are too large, or that the real one lacks, and can choose the wrong order.", "r²SCAN puts the magnetic metals Cr, Fe and Co too low in energy beside many of their compounds, so this crystal's energy above the hull may be too high."], "structure": {"cell": {"a": 13.949, "b": 3.468, "c": 6.311, "beta": 115.84}, "sites": [["Fe", "2a", 0, 0, 0], ["Ta", "4i", 0.2541, 0, 0.3159], ["Se", "4i", 0.1024, 0, 0.4443], ["Se", "4i", 0.3607, 0, 0.0242]], "relaxed_in": "r²SCAN", "starting_structure": "a guess, made by putting other elements into a known structure and scaling its cell"}, "values": {"filled_shells": {"Fe 3d": {"electrons_per_atom": 6.5, "centre_eV": -3.15, "lower_mark_eV": -5.1, "upper_mark_eV": -0.6}, "Ta 5d": {"electrons_per_atom": 4.0, "centre_eV": -3.04, "lower_mark_eV": null, "upper_mark_eV": -0.6}, "Se 4p": {"electrons_per_atom": 4.5, "centre_eV": -4.12, "lower_mark_eV": -6.3, "upper_mark_eV": -1.8}}, "states_at_the_fermi_level_per_eV_per_atom": 0.27, "mean_states_per_eV_per_atom_in_ranges_from_the_fermi_level": {"−1.5 to 0 eV": 0.53, "−0.3 to 0 eV": 0.24, "0 to 0.3 eV": 0.37, "0 to 1.5 eV": 0.46}, "shares_at_the_fermi_level_percent": {"Ta 5d": 65, "Se 4p": 18, "Fe 3d": 13, "the rest": 3}, "states_at_the_fermi_level_per_eV_per_atom_of_its_element": {"Fe 3d": 0.25, "Ta 5d": 0.61, "Se 4p": 0.083}}, "ground_state": {"method": "r²SCAN", "program": "our DFT code", "energy_above_hull_meV_per_atom": 81, "magnetic_order": "antiferromagnetic"}, "notes_on_the_results": {"notes": ["Part of Ta 5d lies far down, among the s bands, which pull its lower mark down to −8.6 eV, so that isn't given as a value.", "Within 1.5 eV of the Fermi level the density of states, per eV and atom and averaged over about 0.1 eV, is highest (0.80) at −0.50 eV. It stays above half of that from −1.78 to −0.28 eV, which reaches beyond those 1.5 eV. Within 1.5 eV of the Fermi level it is lowest (0.20) at −0.10 eV."]}, "run_times": {"this_property": ["Our DFT code, r²SCAN single point with density of states (14 atoms, 6×6×6 k-mesh, 1,452-point k-mesh for the density of states, spin-polarised): 6.2 min on 16 vCPUs (Intel Xeon)."]}}